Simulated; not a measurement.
{"series": "surface segregation, as the cover changes (dopant: C; crystal: Si; face: (110))", "what_changes": "the cover", "about": "These values are gathered from the members' own records, and the series may have further members that aren't given here. A pair of members is compared in the methods that have both. The methods disagree on it if two put it in opposite orders, each by more than any stated margin, and it's otherwise too close to tell if one is within that margin. Signs are counted likewise. A percentage is null where the mean size is within the margin. Agreement between methods doesn't show that they're right.", "quantities": [{"quantity": "the segregation energy from a deep layer to the lowest site in the outermost layer of the atoms that it replaces, with any cover left in place, in eV", "methods_and_checks": ["Plane-wave PAW DFT on slabs in the DFT code, with no zero-point terms. The structures were relaxed with r²SCAN+rVV10, and any other method is a single point on those. This sort of step missed our check against measurements. Against 6 measured segregation enthalpies on Si(001) and Ge(001), r²SCAN+rVV10 was off by 0.29 eV on average (53% of their mean size), and too low in 4. On the same structures the error was 0.30 eV (53%) in HSE06-D3(BJ), 0.26 eV (47%) in rev-vdW-DF2, 0.28 eV (51%) in RPBE. Of 9 differences over 0.3 eV between those cases, r²SCAN+rVV10 had the right sign in 8, and was off by 0.39 eV (72%) on average. The references are all one laboratory's, from growth that may not have reached equilibrium, and no compound was checked. RPBE has no dispersion term, so can put a state that dispersion binds, as it does a large adsorbed molecule, far too high. The methods' agreement is therefore also counted without it. "], "members": [{"member": "Cl", "r²SCAN+rVV10": -0.14, "HSE06-D3(BJ)": -0.21, "rev-vdW-DF2": -0.13, "RPBE": -0.21, "ωB97M-V": -0.11}, {"member": "H", "r²SCAN+rVV10": -1.28, "HSE06-D3(BJ)": -1.38, "rev-vdW-DF2": -1.15, "RPBE": -1.26, "ωB97M-V": -1.23}], "agreement": {"margin": 0.03, "all methods but RPBE": {"on_each_member's_sign": {"agree": 2, "disagree": 0}, "on_each_pair's_order": {"agree": 1, "disagree": 0}}, "all methods": {"on_each_member's_sign": {"agree": 2, "disagree": 0}, "on_each_pair's_order": {"agree": 1, "disagree": 0}}, "HSE06-D3(BJ) against r²SCAN+rVV10": {"on_each_member's_sign": {"agree": 2, "disagree": 0}, "on_each_pair's_order": {"agree": 1, "disagree": 0}, "mean_difference": -0.085, "mean_absolute_difference_as_percent_of_the_mean_size": 12.0, "mean_absolute_difference_in_changes_between_members_as_percent_of_their_mean_size": 2.6}, "rev-vdW-DF2 against r²SCAN+rVV10": {"on_each_member's_sign": {"agree": 2, "disagree": 0}, "on_each_pair's_order": {"agree": 1, "disagree": 0}, "mean_difference": 0.07, "mean_absolute_difference_as_percent_of_the_mean_size": 9.9, "mean_absolute_difference_in_changes_between_members_as_percent_of_their_mean_size": 10.5}, "ωB97M-V against r²SCAN+rVV10": {"on_each_member's_sign": {"agree": 2, "disagree": 0}, "on_each_pair's_order": {"agree": 1, "disagree": 0}, "mean_difference": 0.04, "mean_absolute_difference_as_percent_of_the_mean_size": 5.6, "mean_absolute_difference_in_changes_between_members_as_percent_of_their_mean_size": 1.8}, "RPBE against r²SCAN+rVV10": {"on_each_member's_sign": {"agree": 2, "disagree": 0}, "on_each_pair's_order": {"agree": 1, "disagree": 0}, "mean_difference": -0.025, "mean_absolute_difference_as_percent_of_the_mean_size": 6.3, "mean_absolute_difference_in_changes_between_members_as_percent_of_their_mean_size": 7.9}}}, {"quantity": "the segregation energy from a deep layer to the lowest site in the second outermost layer of the atoms that it replaces, with any cover left in place, in eV", "methods_and_checks": ["Plane-wave PAW DFT on slabs in the DFT code, with no zero-point terms. The structures were relaxed with r²SCAN+rVV10, and any other method is a single point on those. This sort of step missed our check against measurements. Against 6 measured segregation enthalpies on Si(001) and Ge(001), r²SCAN+rVV10 was off by 0.29 eV on average (53% of their mean size), and too low in 4. On the same structures the error was 0.30 eV (53%) in HSE06-D3(BJ), 0.26 eV (47%) in rev-vdW-DF2, 0.28 eV (51%) in RPBE. Of 9 differences over 0.3 eV between those cases, r²SCAN+rVV10 had the right sign in 8, and was off by 0.39 eV (72%) on average. The references are all one laboratory's, from growth that may not have reached equilibrium, and no compound was checked. RPBE has no dispersion term, so can put a state that dispersion binds, as it does a large adsorbed molecule, far too high. The methods' agreement is therefore also counted without it. "], "members": [{"member": "Cl", "r²SCAN+rVV10": -0.74, "HSE06-D3(BJ)": -0.78, "rev-vdW-DF2": -0.69, "RPBE": -0.67, "ωB97M-V": -0.8}, {"member": "H", "r²SCAN+rVV10": -0.47, "HSE06-D3(BJ)": -0.5, "rev-vdW-DF2": -0.41, "RPBE": -0.4, "ωB97M-V": -0.49}], "agreement": {"margin": 0.03, "all methods but RPBE": {"on_each_member's_sign": {"agree": 2, "disagree": 0}, "on_each_pair's_order": {"agree": 1, "disagree": 0}}, "all methods": {"on_each_member's_sign": {"agree": 2, "disagree": 0}, "on_each_pair's_order": {"agree": 1, "disagree": 0}}, "HSE06-D3(BJ) against r²SCAN+rVV10": {"on_each_member's_sign": {"agree": 2, "disagree": 0}, "on_each_pair's_order": {"agree": 1, "disagree": 0}, "mean_difference": -0.035, "mean_absolute_difference_as_percent_of_the_mean_size": 5.8, "mean_absolute_difference_in_changes_between_members_as_percent_of_their_mean_size": 3.7}, "rev-vdW-DF2 against r²SCAN+rVV10": {"on_each_member's_sign": {"agree": 2, "disagree": 0}, "on_each_pair's_order": {"agree": 1, "disagree": 0}, "mean_difference": 0.055, "mean_absolute_difference_as_percent_of_the_mean_size": 9.1, "mean_absolute_difference_in_changes_between_members_as_percent_of_their_mean_size": 3.7}, "ωB97M-V against r²SCAN+rVV10": {"on_each_member's_sign": {"agree": 2, "disagree": 0}, "on_each_pair's_order": {"agree": 1, "disagree": 0}, "mean_difference": -0.04, "mean_absolute_difference_as_percent_of_the_mean_size": 6.6, "mean_absolute_difference_in_changes_between_members_as_percent_of_their_mean_size": 14.8}, "RPBE against r²SCAN+rVV10": {"on_each_member's_sign": {"agree": 2, "disagree": 0}, "on_each_pair's_order": {"agree": 1, "disagree": 0}, "mean_difference": 0.07, "mean_absolute_difference_as_percent_of_the_mean_size": 11.6, "mean_absolute_difference_in_changes_between_members_as_percent_of_their_mean_size": 0.0}}}]}